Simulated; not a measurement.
{"formula": "Ga2O3", "space_group": "R-3c", "property": "point defect", "of": {"defect": "O vacancy"}, "method": {"name": "DD-RSH-CAM supercell at one k-point, with the atoms relaxed from where r²SCAN left them after a search in PBEsol, and corrected for its size, with r²SCAN's changes of energy in a larger supercell of 190 atoms", "program": "VASP 6.6.1, with our DFT code for the band gap and the permittivities, and pydefect 0.10.1 for the correction", "known_error": "Seven anion vacancies' levels were 0.2 eV from measured ones on average; those tests had no larger supercell and no relaxation in the hybrid."}, "notes": ["Charges from +2 to 0 were calculated, in a supercell of 80 atoms whose images lie 10.0 Å apart. There, at one mean-value k-point, away from Γ, VASP relaxed six defect structures with PBEsol, and then, with r²SCAN, the best at each charge that the defect held. A relaxation stops, often at its first step in the second functional, once it is predicted to gain under 4 meV more in the first or 8 meV in the second, and that gain is counted. One that runs out of steps may have up to 50 meV left. The size correction (after Kumagai and Oba) uses a static permittivity of 12.3 to 18.0 by axis.", "In our tests on nine oxides of Zn, Cd or main-group metals, DD-RSH-CAM's gap was always wider than the measured one, by 0.7 eV on average. So this gap may be too wide, and levels may lie nearer one edge or both than is given.", "The remaining notes are on the crystal's structure and ground state.", "The measured crystal that matches it was made under high pressure, and may be only metastable at normal pressure.", "A real form can lie above another if it is made at high pressure or temperature. DFT can also misrank two forms, as r²SCAN puts rutile above anatase, and hcp Co above bcc.", "The gap in r²SCAN is typically 20 to 30% too narrow, by our tests."], "caution": "Some of these results are doubtful; see the notes after them.", "structure": {"cell": {"a": 4.985, "c": 13.441}, "sites": [["Ga", "12c", 0, 0, 0.1446], ["O", "18e", 0.3036, 0, 0.25]], "relaxed_in": "r²SCAN", "starting_structure": "a measured one from the Crystallography Open Database"}, "values": {"host_band_gap_eV": 5.88, "stable_charges": [2, 0], "further_charges_may_be_stable": true, "transition_levels": [{"charges": "+2/0", "above_valence_band_eV": 4.25, "below_conduction_band_eV": 1.64}]}, "ground_state": {"method": "r²SCAN", "program": "our DFT code", "energy_above_hull_meV_per_atom": 18, "magnetic_order": "none"}, "notes_on_the_results": {"notes": ["VASP then relaxed the perfect cell and three of the defect's structures in DD-RSH-CAM, on the same lattice. The perfect cell's atoms hardly moved. The valence-band top is the perfect cell's highest level, moved by r²SCAN's step from its k-point to the true top, and the gap of 5.9 eV is DD-RSH-CAM's by our DFT code. DD-RSH-CAM's share of exact exchange falls from 100% at short range to 25% at long range, which is the inverse of the crystal's electronic permittivity, and is half way between at 0.3 Å.", "With r²SCAN, VASP also relaxed the states that are stable or nearly so in a larger supercell, of 190 atoms whose images lie 13.3 Å apart, and corrected them likewise. That changed their energies by +0.01 eV at +2, −0.04 eV at +1 and −0.04 eV at 0. DD-RSH-CAM wasn't run in that cell, and its energies at those charges are given the same changes.", "As the Fermi level rises through the gap, the defect's charge goes from +2 to 0. (+2/0) lies 4.25 eV above the valence-band top and 1.64 eV below the conduction-band bottom. It takes more than one electron at once, but there the charge +1 lies 0.06 eV higher, so near that a negative U isn't shown. No negative state was found to be stable in the gap.", "Counting from the valence-band top, the study from r²SCAN's energies, in HSE06's gap of 4.6 eV, has (+2/0) at 3.16 eV. That puts (+2/0) 1.46 eV below HSE06's conduction-band bottom.", "At a charge of +2, its 4 nearest Ga (at first 1.93 to 2.07 Å away) move about 0.25 Å outwards. At a charge of 0, its 4 nearest Ga (at first 1.93 to 2.07 Å away) move by up to 0.1 Å outwards and 0.3 Å inwards.", "The defect's own relaxation in DD-RSH-CAM gained 0.04 eV at +2, 0.03 eV at +1 and 0.02 eV at 0.", "The following capture's numbers are only for information, and aren't settled, since one of its two states isn't counted as stable. At a charge of 0 the defect can capture a hole from the valence-band top, which frees 4.19 eV. The atoms then move, by 4.6 amu^½ Å in mass-weighted distance, and give 1.76 eV to phonons, so the emission peaks at 2.43 eV. Of that relaxation, 0.39 eV is the correction for the cell's size, mostly for the ions' polarisation beyond it. The motion and its forces are only those within the cell. By the forces that set off that motion, the phonons' mean energy is 44 meV, and so the Huang–Rhys factor is 40. That makes the band 0.66 eV wide at half its height in the cold, and 0.79 eV at 300 K. The two states' parabolas cross 0.84 eV up, which is the classical barrier to capture without light. Any error in DD-RSH-CAM's gap passes into these energies. This capture is at the level (+1/0), 4.19 eV above the valence-band top and 1.69 eV below the conduction-band bottom. That isn't among the levels above, since the state at a charge of +1 misses being stable by 0.06 eV where it comes nearest. In that state, with one unpaired electron and 32% of the atoms' spin on two Ga, its 4 nearest Ga (at first 1.93 to 2.07 Å away) move about 0.1 Å outwards.", "No run was made at a negative charge, since the search stops where PBEsol shows no level of the defect's own for more electrons, so such a state isn't ruled out.", "The remaining notes are on the crystal's structure and ground state.", "The crystal lies 18 meV per atom above another structure of this formula, a measured one (COD 2004987) in space group C2/m."]}, "run_times": {"this_property": ["Our DFT code, r²SCAN DFPT permittivity and Born charges with their ground state (10 atoms, 98 k-points, 98-point k-mesh for the density and further k-points of its own for the field's response): 13 s on 4 vCPUs (Intel Xeon 6975P-C).", "Our DFT code, RPA@r²SCAN dielectric matrix at one q-point with its ground state (10 atoms, 9 k-points, 865 empty bands, 150 eV screening cutoff): 9 s on 4 vCPUs (AMD EPYC).", "Our DFT code, DD-RSH-CAM single point (10 atoms, 4×4×4 k-mesh): 12 s on 16 vCPUs (AMD EPYC).", "Our DFT code, DD-RSH-CAM's screened stand-in single point with band energies (10 atoms, 4×4×4 k-mesh, bands at 1 k-point): 17 s on 16 vCPUs (AMD EPYC).", "Our DFT code, r²SCAN single point (10 atoms, 98 k-points): 4 s on 4 vCPUs (AMD EPYC).", "Our DFT code, HSE06 single point with band energies (10 atoms, 4×4×4 k-mesh, bands at 1 k-point): 14 s on 16 vCPUs (AMD EPYC).", "Our DFT code, r²SCAN single point with band energies (10 atoms, 6×6×6 k-mesh, bands at 4 k-points): 6 s on 4 vCPUs (AMD EPYC).", "Our DFT code, r²SCAN DFPT Γ-point phonons, permittivity and Born charges with their ground state (10 atoms, 98 k-points, 98-point k-mesh for the density and further k-points of its own for the field's response): 11 s on 16 vCPUs (AMD EPYC).", "pydefect, finite-size charge corrections, 12 runs: 2 s each on 4 vCPUs, summing to 24 s.", "Its runs, timed or not, include those on the perfect crystal, and the semilocal search for the defect's structures."]}}